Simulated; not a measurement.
{"material": "amorphous Si₅₇H₂₆N₁₇ at 2.455 g/cm³", "nominal_atomic_percent": {"H": 26.0, "N": 17.0, "Si": 57.0}, "how_its_cells_were_made": "Learned potentials (NEPs) cooled 6 melts of about 121 atoms (starting temperature 2800 to 3100 K) at 6.1 to 100 K/ps, at the stated density. Of several coolings of each, the amorphous one of lowest energy was annealed by the learned potential PET-MAD. The amorphous ones were 6 from NEP89. VASP, in r²SCAN+rVV10 without spin, then relaxed each glass's atoms at 0 K. Springs hindered gas molecules from forming while it was hot. The density is an input. So fast a quench leaves far more dangling bonds than a real film has, and the composition may really crystallise or unmix.", "cell": "Number 1 of 6. One cell's values scatter about the glass's.", "atoms_in_the_cell": {"H": 31, "N": 21, "Si": 69}, "structure": {"method": "A learned potential's quench, last relaxed in r²SCAN+rVV10 by our DFT code.", "cubic_cell_side_angstrom": 11.525, "positions_angstrom": {"H": [[10.03, 9.5, 6.99], [9.93, 8.75, 9.17], [0.8, 8.38, 9.12], [5.9, 11.43, 6.75], [10.27, 10.72, 0.29], [1.62, 7.15, 11.42], [11.39, 1.11, 3.26], [4.87, 10.3, 8.78], [7.26, 6.02, 7.6], [9.89, 7.04, 7.75], [8.52, 7.81, 6.28], [3.88, 6.07, 2.62], [5.3, 6.55, 7.07], [0.48, 10.31, 7.58], [10.09, 8.32, 4.95], [11.2, 8.84, 11.23], [4.53, 9.86, 6.78], [4.97, 4.74, 3.49], [1.31, 8.94, 0.66], [1.69, 10.99, 0.29], [2.34, 5.59, 4.59], [5.07, 6.05, 4.72], [8.75, 8.76, 11.15], [6.19, 0.22, 10.93], [2.49, 9.18, 10.34], [6.91, 6.15, 2.99], [6.92, 4.79, 1.26], [7.89, 10.13, 6.18], [4.09, 8.4, 8.58], [7.83, 6.63, 4.95], [8.62, 10.96, 10.12]], "N": [[11.29, 6.21, 9.87], [7.71, 10.59, 1.03], [6.99, 8.55, 8.1], [4.76, 10.42, 1.16], [8.42, 6.57, 9.79], [6.92, 10.56, 3.7], [5.48, 8.37, 2.74], [6.21, 9.27, 10.58], [2.66, 8.8, 2.63], [5.64, 6.73, 9.67], [8.36, 8.33, 2.66], [6.08, 8.4, 5.41], [9.83, 4.53, 8.03], [9.75, 6.69, 0.77], [4.12, 7.83, 0.31], [2.84, 6.64, 9.44], [9.6, 10.94, 2.89], [9.98, 6.09, 3.45], [4.19, 10.24, 4.41], [11.16, 8.59, 2.49], [6.91, 7.19, 0.6]], "Si": [[2.67, 9.36, 4.3], [8.94, 11.3, 0.01], [2.33, 3.19, 2.66], [8.54, 1.4, 7.25], [4.31, 5.64, 9.46], [5.51, 1.99, 9.18], [10.51, 5.08, 6.33], [11.0, 3.25, 8.79], [0.61, 6.92, 6.74], [4.9, 3.92, 7.94], [11.22, 9.12, 9.79], [10.9, 4.64, 2.95], [0.67, 10.55, 4.88], [3.2, 5.11, 1.73], [2.16, 4.12, 4.81], [2.68, 7.78, 5.98], [1.03, 5.8, 1.66], [0.4, 1.2, 5.85], [8.19, 3.59, 7.99], [10.72, 1.18, 7.83], [6.86, 0.8, 3.77], [7.42, 8.75, 6.45], [9.24, 3.06, 2.17], [6.27, 3.76, 0.42], [1.02, 0.15, 1.44], [7.84, 3.72, 3.95], [11.18, 10.29, 2.83], [2.57, 1.02, 6.67], [2.67, 11.3, 8.67], [3.82, 0.39, 4.81], [8.83, 2.09, 0.09], [4.16, 8.88, 1.72], [11.51, 3.46, 5.01], [10.67, 3.34, 11.09], [6.65, 0.36, 7.98], [7.06, 6.94, 8.74], [5.49, 1.95, 5.28], [9.88, 1.1, 3.27], [5.56, 3.38, 3.52], [8.16, 10.06, 2.6], [8.47, 7.33, 11.36], [0.4, 11.07, 8.88], [5.67, 7.71, 11.07], [3.45, 9.33, 7.63], [9.85, 6.15, 8.92], [10.97, 8.89, 6.01], [4.21, 0.55, 1.1], [7.39, 3.03, 10.1], [3.73, 1.06, 10.34], [5.68, 9.45, 4.11], [6.21, 10.5, 0.22], [10.96, 5.65, 0.01], [4.93, 7.1, 5.75], [2.75, 7.78, 10.75], [5.97, 1.91, 1.8], [8.88, 5.63, 4.72], [0.88, 2.46, 0.84], [1.27, 6.09, 8.87], [1.65, 3.83, 8.57], [2.74, 0.96, 2.81], [9.85, 7.44, 2.39], [6.57, 3.96, 6.36], [4.13, 4.37, 11.35], [6.87, 7.44, 2.3], [6.28, 9.85, 8.97], [2.44, 2.92, 10.63], [3.03, 3.28, 6.79], [1.2, 8.14, 1.88], [8.6, 1.78, 4.97]]}}, "density": {"method": "It's an input.", "g_per_cm3": 2.45}, "pressure": {"method": "The static pressure at that density, in r²SCAN+rVV10 by our DFT code.", "known_error": "It was within 1.5 GPa of VASP's in 19 films. It depends on the quench, and isn't a prediction of a deposited film's stress.", "gpa": 4.8}, "thermal_conductivity": {"method": "Calculated by the harmonic theory of Allen and Feldman, in r²SCAN+rVV10 without spin, by our plane-wave PAW DFT code. That relaxed the cell's atoms again at its volume, to 0.003 eV/Å, and found its force constants by perturbation theory, at 500 eV and the k-point (¼, ¼, ¼). They were interpolated to 4×4×4 wavevectors. The long-ranged forces of the Born charges are left out in this cell, and the levels there are smeared by 0.05 eV. A mode's diffusivity sums its couplings to the others by the heat flux, and we gave that sum's delta function a Gaussian's standard deviation of 1.3 meV, which is four spacings of the lower half of the modes. The modes have Bose–Einstein statistics, and the structure is frozen at every temperature. Anharmonicity, the long free paths of sound waves, any electrons' heat and a film's interfaces are left out.", "known_error": "It failed its check, and can read far too low. For 17 films of silicon nitride, silicon and carbon at room temperature, it gave a median 0.7 of the measured value, and 0.4 to 1.0 for eight in ten. It told them apart no better than one constant does. Hydrogenated silicon came out at a third of the measured value, and a bulk diamond-like carbon at under a tenth. Three carbon films read 0.8 to 1.5 at room temperature, and 0.4 to 0.9 at 100 K.", "cautions": ["Some of these results are doubtful; see the notes after them."], "at_300_k_w_per_m_k": 0.752, "along_x_y_and_z_at_300_k_w_per_m_k": [0.787, 0.688, 0.781], "by_temperature_w_per_m_k": {"100 K": 0.399, "150 K": 0.549, "200 K": 0.645, "250 K": 0.709, "300 K": 0.752, "400 K": 0.805, "500 K": 0.834, "600 K": 0.852}, "notes_on_the_results": {"cautions": ["In this cell, halving or doubling the Gaussian changes the value at 100 K by 18%.", "Its response to a field was very uneven, or off by over 10% by the program's estimate, so it was run again without the field."]}}, "run_times": ["r²SCAN+rVV10 relaxation, perturbation theory with a field and Allen–Feldman sums in our DFT code (121 atoms): 864 s on 16 vCPUs (AMD EPYC).", "r²SCAN+rVV10 relaxation, perturbation theory and Allen–Feldman sums in our DFT code (121 atoms): 703 s on 16 vCPUs (AMD EPYC)."]}